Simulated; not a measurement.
{"formula": "CaZnTi2O6", "space_group": "C2/c", "property": "phonon spectrum", "method": {"name": "harmonic phonons by finite displacements in r²SCAN", "program": "The DFT code for the forces and phonopy 4.13 for the interpolation, with our own scripts for the force constants and sums", "known_error": "In our tests of r²SCAN on insulators without moments, the highest optical frequency at Γ, without any longitudinal shift, was typically 1.3% from the measured one (91 crystals) and the entropy at 298 K 1.2% (62), with nine in ten within about 6 and 4%, but one soft polar mode was 30% too low."}, "notes": ["The force constants are from frozen waves at 6 distinct wavevectors, on a superlattice that is at least 12 Å across.", "The LO–TO splitting is from Born charges and ε∞ found by perturbation theory with r²SCAN.", "The optical frequencies at Γ are without the shift of the longitudinal modes.", "The sums over the modes are given whether or not the crystal survives to each temperature, and leave out anharmonicity and thermal expansion.", "An instability between the calculated wavevectors could be missed, as could a weak one to a uniform strain.", "The Debye temperature is that of a Debye spectrum with the same mean frequency, and can lie far from the usual one, which rests on the sound waves.", "The dispersion's lines are in the reciprocal axes of the conventional cell, and run from Γ up to the wave that doubles the primitive cell. A point with * is interpolated, which is least sure for the lowest branches, and can make a real mode imaginary. At ζ = 0 the longitudinal modes have their shift for that direction.", "Wavevectors q are in the reciprocal axes of the conventional cell. After ≡ comes the shortest equivalent one.", "The remaining notes are on the crystal's structure and ground state.", "In a wide-gap oxide of Ti, V, Nb, Ta, Mo or W, the gap in r²SCAN is typically 0 to 15% below the measured edge of absorption, by our tests."], "structure": {"cell": {"a": 9.318, "b": 10.58, "c": 6.095, "beta": 114.59}, "sites": [["Ca", "4e", 0, 0.1013, 0.25], ["Zn", "4e", 0, 0.7995, 0.25], ["Ti", "8f", 0.1505, 0.4185, 0.1846], ["O", "8f", 0.1033, 0.2602, 0.0761], ["O", "8f", 0.1161, 0.4509, 0.4613], ["O", "8f", 0.1348, 0.0752, 0.6763]], "relaxed_in": "r²SCAN", "starting_structure": "a calculated one from the Alexandria database"}, "values": {"has_imaginary_modes": false, "highest_frequency_cm-1": 891, "optical_frequencies_at_gamma_cm-1": [59, 100, 110, 112, 119, 132, 139, 148, 169, 169, 172, 188, 209, 210, 219, 227, 237, 240, 246, 255, 264, 271, 275, 275, 284, 306, 314, 319, 326, 344, 355, 374, 381, 392, 397, 407, 423, 428, 431, 434, 447, 455, 496, 528, 539, 598, 632, 642, 644, 671, 683, 736, 792, 793, 826, 828, 845], "highest_longitudinal_frequency_at_gamma_cm-1": 891, "frequencies_at_zone_boundary_cm-1": {"q = (1, 0, 0) ≡ (0, 1, 0)": [54, 76, 88, 99, 100, 106, 113, 115, 122, 132, 142, 159, 169, 191, 197, 207, 215, 219, 222, 225, 225, 235, 250, 261, 265, 267, 288, 305, 310, 321, 328, 346, 360, 360, 383, 384, 390, 390, 406, 406, 419, 432, 434, 469, 474, 491, 532, 532, 598, 637, 651, 663, 673, 709, 777, 803, 812, 830, 839, 867], "q = (1/2, 1/2, 0)": [64, 66, 81, 90, 93, 105, 106, 113, 128, 134, 162, 162, 180, 181, 204, 205, 212, 220, 229, 231, 239, 246, 246, 257, 265, 272, 281, 296, 312, 324, 326, 329, 337, 344, 378, 383, 393, 398, 404, 421, 427, 436, 447, 462, 471, 492, 530, 540, 598, 637, 639, 674, 692, 713, 751, 785, 828, 832, 842, 865], "q = (1/2, 1/2, 1/2)": [75, 78, 92, 94, 103, 104, 119, 129, 133, 143, 152, 156, 164, 174, 186, 195, 204, 206, 227, 231, 248, 248, 263, 264, 272, 279, 284, 293, 303, 319, 324, 327, 338, 361, 365, 369, 386, 388, 406, 407, 422, 423, 450, 463, 496, 504, 511, 513, 624, 624, 663, 666, 708, 738, 771, 779, 818, 824, 851, 858], "q = (0, 0, 1/2)": [78, 78, 85, 85, 102, 102, 131, 131, 139, 139, 156, 156, 166, 166, 183, 183, 210, 210, 237, 237, 250, 250, 261, 261, 268, 268, 289, 289, 301, 301, 308, 308, 352, 352, 364, 364, 390, 390, 428, 428, 434, 434, 450, 450, 498, 498, 506, 506, 620, 620, 662, 662, 726, 726, 775, 775, 827, 827, 854, 854], "q = (1, 0, 1/2)": [95, 95, 100, 100, 112, 112, 118, 118, 135, 135, 161, 161, 163, 163, 191, 191, 221, 221, 227, 227, 245, 245, 259, 259, 267, 267, 288, 288, 306, 306, 317, 317, 348, 348, 377, 377, 388, 388, 403, 403, 435, 435, 448, 448, 491, 491, 518, 518, 630, 630, 654, 654, 741, 741, 772, 772, 813, 813, 855, 855]}, "dispersion_cm-1": {"(ζ, 0, 0)": {"ζ = 0": [0, 0, 0, 59, 108, 110, 113, 119, 131, 139, 148, 169, 169, 187, 209, 210, 211, 227, 237, 240, 246, 248, 255, 264, 275, 275, 284, 284, 308, 314, 319, 326, 344, 355, 374, 382, 392, 397, 407, 423, 428, 434, 436, 447, 488, 496, 528, 539, 599, 642, 644, 671, 683, 736, 792, 793, 818, 826, 828, 845], "ζ = 1/2*": [67, 74, 86, 89, 92, 94, 102, 122, 124, 136, 149, 162, 175, 188, 204, 208, 213, 216, 221, 233, 237, 248, 252, 257, 264, 269, 280, 300, 315, 318, 327, 333, 342, 347, 379, 384, 390, 404, 406, 411, 423, 439, 440, 467, 477, 494, 527, 542, 599, 635, 648, 670, 679, 723, 783, 796, 809, 828, 832, 859], "ζ = 1": [54, 76, 88, 99, 100, 106, 113, 115, 122, 132, 142, 159, 169, 191, 197, 207, 215, 219, 222, 225, 225, 235, 250, 261, 265, 267, 288, 305, 310, 321, 328, 346, 360, 360, 383, 384, 390, 390, 406, 406, 419, 432, 434, 469, 474, 491, 532, 532, 598, 637, 651, 663, 673, 709, 777, 803, 812, 830, 839, 867]}, "(0, ζ, 0)": {"ζ = 0": [0, 0, 0, 59, 100, 110, 112, 119, 131, 143, 148, 169, 169, 172, 188, 209, 210, 219, 227, 237, 240, 255, 264, 267, 271, 275, 283, 284, 306, 314, 319, 326, 355, 355, 374, 381, 393, 397, 423, 428, 431, 434, 438, 447, 455, 496, 530, 539, 598, 632, 642, 671, 683, 702, 736, 793, 826, 826, 845, 891], "ζ = 1/2*": [39, 50, 77, 82, 88, 111, 117, 118, 122, 125, 142, 167, 171, 177, 194, 213, 213, 221, 224, 232, 241, 244, 257, 262, 264, 277, 284, 296, 299, 320, 328, 343, 353, 356, 377, 384, 385, 400, 408, 413, 430, 434, 437, 458, 466, 493, 532, 537, 598, 634, 650, 658, 675, 724, 746, 785, 827, 833, 839, 881], "ζ = 1": [54, 76, 88, 99, 100, 106, 113, 115, 122, 132, 142, 159, 169, 191, 197, 207, 215, 219, 222, 225, 225, 235, 250, 261, 265, 267, 288, 305, 310, 321, 328, 346, 360, 360, 383, 384, 390, 390, 406, 406, 419, 432, 434, 469, 474, 491, 532, 532, 598, 637, 651, 663, 673, 709, 777, 803, 812, 830, 839, 867]}, "(0, 0, ζ)": {"ζ = 0": [0, 0, 0, 59, 102, 110, 113, 119, 131, 139, 148, 169, 169, 176, 192, 209, 210, 223, 227, 237, 240, 246, 255, 264, 274, 275, 275, 284, 308, 314, 326, 338, 344, 355, 374, 390, 392, 397, 407, 423, 428, 431, 434, 447, 460, 496, 528, 539, 620, 642, 644, 671, 683, 736, 767, 792, 826, 828, 845, 855], "ζ = 1/4*": [44, 49, 72, 89, 98, 109, 111, 128, 131, 139, 158, 163, 170, 178, 182, 190, 196, 213, 230, 238, 251, 257, 260, 264, 264, 270, 276, 289, 302, 311, 317, 332, 339, 360, 368, 384, 398, 399, 412, 416, 428, 435, 436, 446, 480, 496, 519, 530, 618, 630, 653, 670, 698, 737, 767, 787, 820, 838, 841, 858], "ζ = 1/2": [78, 78, 85, 85, 102, 102, 131, 131, 139, 139, 156, 156, 166, 166, 183, 183, 210, 210, 237, 237, 250, 250, 261, 261, 268, 268, 289, 289, 301, 301, 308, 308, 352, 352, 364, 364, 390, 390, 428, 428, 434, 434, 450, 450, 498, 498, 506, 506, 620, 620, 662, 662, 726, 726, 775, 775, 827, 827, 854, 854]}}, "density_of_states": {"bin_width_cm-1": 50, "percent_of_modes": [0, 7, 10, 8, 11, 10, 9, 8, 8, 5, 4, 0, 4, 3, 3, 3, 5, 2]}, "mean_frequency_cm-1": 368, "mean_frequency_by_element_cm-1": {"Ca": 200, "Zn": 181, "Ti": 362, "O": 429}, "debye_temperature_of_the_mean_frequency_K": 706, "widest_gap_cm-1": 53, "branch_groups": [{"branches": 48, "range_cm-1": [0, 544], "kinetic_energy_percent": {"O": 55, "Ti": 20, "Zn": 12, "Ca": 12}}, {"branches": 12, "range_cm-1": [597, 891], "kinetic_energy_percent": {"O": 81, "Ti": 19}}], "zero_point_energy_meV_per_atom": 68.5, "vibrational_free_energy_meV_per_atom": {"50 K": 68, "100 K": 67, "200 K": 58, "298 K": 41, "600 K": -45, "1000 K": -214}, "vibrational_entropy_J_per_K_mol_atoms": {"50 K": 1.2, "100 K": 4.8, "200 K": 12.7, "298 K": 19.4, "600 K": 34.3, "1000 K": 46.3}, "isochoric_heat_capacity_J_per_K_mol_atoms": {"50 K": 2.8, "100 K": 7.8, "200 K": 15.0, "298 K": 18.8, "600 K": 23.0, "1000 K": 24.2}, "isochoric_specific_heat_at_298_K_J_per_g_K": 0.634, "mean_on_site_force_constant_N_per_m": {"Ca": 113, "Zn": 180, "Ti": 503, "O": 220}, "rms_displacement_along_one_axis_at_298_K_Å": {"Ca": 0.1, "Zn": 0.093, "Ti": 0.075, "O": 0.098}, "rms_displacement_along_one_axis_at_0_K_Å": {"Ca": 0.051, "Zn": 0.044, "Ti": 0.039, "O": 0.06}, "rms_displacement_by_axis_at_298_K_Å": {"Ca": {"a": 0.123, "b": 0.086, "c": 0.079}, "Zn": {"a": 0.103, "b": 0.092, "c": 0.079}, "Ti": {"a": 0.077, "b": 0.079, "c": 0.069}, "O": {"a": 0.097, "b": 0.103, "c": 0.092}}}, "ground_state": {"method": "r²SCAN", "program": "dft", "energy_above_hull_meV_per_atom": 58, "magnetic_order": "none"}, "notes_on_the_results": {"notes": ["The zone's boundary is listed only where a wave doubles the cell. The softest mode there has 46% of its kinetic energy on O, 25% on Ti, 15% on Ca and 13% on Zn. O moves furthest."]}, "run_times": {"this_property": ["r²SCAN single point (20 atoms, 4×4×4 k-mesh): 23 s on 4 vCPUs (Intel Xeon).", "r²SCAN single point, 140 runs: from 5 s (20 atoms, 4×4×4 k-mesh) to 93 s (40 atoms, 32 k-points) on 16 vCPUs, summing to 60 min.", "r²SCAN DFPT permittivity and Born charges with their ground state (20 atoms, 36 k-points, further k-points of its own for the field's response): 8 s on 16 vCPUs (AMD EPYC).", "phonopy, phonon spectrum and thermal properties from given force constants (20 atoms): 7 s on 4 vCPUs (AMD EPYC).", "phonopy, phonon density of states from given force constants (20 atoms): 4 s on 4 vCPUs (AMD EPYC).", "phonopy, phonon dispersion from given force constants (20 atoms): 2 s on 4 vCPUs (AMD EPYC).", "Together these used 16 vCPU-hours."]}}